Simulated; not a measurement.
{"formula": "Ba3Pd4Al2", "space_group": "C2/m", "property": "relaxed structure and formation energy", "method": {"name": "r²SCAN", "program": "dft", "known_error": "On alloys and other crystals with few anions or none in our tests, it missed measured formation enthalpies by 0.05 eV per atom and volumes by 1.5% on average. Its competing phases and elements may have used any of our builds. Put on one zero, their energies agreed within 0.13 meV per atom in nine of ten, but about one magnetic run in fifty ended in another state."}, "notes": ["A learned potential took the relaxation's first steps, and DFT finished it. No distortion of lower symmetry was looked for, except any that an order of spins or orbitals brings, so the crystal may be unstable against one.", "The hull is built from a list of measured and predicted phases of these elements, in the same method. Most of those were relaxed by a learned potential and then loosely by DFT, which in a few left the potential's cell as it was.", "In our tests the cohesive energies of 22 transition metals missed by 0.4 eV per atom on average, and a compound carries its elements' errors in proportion.", "The states at the Fermi level are averaged over about 0.1 eV.", "A label such as Ba1 counts that element's sites, in the structure's order.", "The formation energy is relative to bcc Ba, fcc Pd (ferromagnetic in r²SCAN, unlike the real metal; the moments lower that metal by about 10 meV per Pd atom) and fcc Al.", "Our list of phases has no other structure of this formula, so none was compared."], "values": {"formation_energy_eV_per_atom": -0.67, "energy_above_hull_meV_per_atom": 26, "cohesive_energy_eV_per_atom": 3.97, "band_gap_eV": 0.0, "states_at_fermi_level_per_eV_per_atom": 0.52, "unenhanced_sommerfeld_coefficient_mJ_per_K2_per_mol_of_atoms": 1.22, "density_g_per_cm3": 6.36, "volume_Å3_per_atom": 25.88, "magnetic_order": "none", "dimensions_of_bonding": 3, "is_polar": false, "nearest_neighbours_Å": {"Pd–Al": 2.54, "Ba–Pd": 3.3}, "neighbours": {"Ba1": "8 Pd (2 at 3.44, 4 at 3.48 and 2 at 3.54 Å), 6 Al (4 at 3.80 and 2 at 3.85 Å) and 6 Ba (4 at 4.17 and 2 at 4.36 Å)", "Ba2": "6 Pd at 3.30 to 3.48 Å, 4 Al (1 at 3.66, 1 at 3.70 and 2 at 3.86 Å) and 5 Ba (1 at 3.78, 2 at 4.03 and 2 at 4.17 Å)", "Pd1": "2 Al at 2.63 Å, 2 Pd at 2.77 and 3.37 Å and 6 Ba at 3.34 to 3.54 Å", "Pd2": "3 Al (2 at 2.54 and 1 at 2.58 Å), 3 Pd (1 at 2.77 and 2 at 2.79 Å) and 4 Ba (1 at 3.30, 1 at 3.44 and 2 at 3.48 Å)", "Al": "5 Pd (2 at 2.54, 1 at 2.58 and 2 at 2.63 Å) and 7 Ba at 3.66 to 3.86 Å"}, "lowest_mixture_of_other_formulas": [{"formula": "BaPd2Al", "space_group": "Pmmn", "share_of_atoms": 0.444, "formation_energy_eV_per_atom": -0.765, "structure_is_from": "OQMD"}, {"formula": "Ba2Pd", "space_group": "R3m", "share_of_atoms": 0.333, "formation_energy_eV_per_atom": -0.452, "structure_is_from": "OQMD"}, {"formula": "PdAl", "space_group": "P2_13", "share_of_atoms": 0.222, "formation_energy_eV_per_atom": -0.926, "structure_is_from": "the Materials Project"}], "energy_above_that_mixture_meV_per_atom": 26}, "structure": {"cell": {"a": 11.89, "b": 4.363, "c": 9.159, "beta": 101.32}, "sites": [["Ba", "2a", 0, 0, 0], ["Ba", "4i", 0.3819, 0, 0.6115], ["Pd", "4i", 0.0984, 0, 0.6597], ["Pd", "4i", 0.269, 0, 0.9133], ["Al", "4i", 0.317, 0, 0.2]], "relaxed_in": "r²SCAN", "before_relaxation": {"source": "a calculated one from the Alexandria database", "space_group": "C2/m", "cell": {"a": 11.985, "b": 4.381, "c": 9.236, "beta": 101.53}, "sites": [["Ba", "2a", 0, 0, 0], ["Ba", "4i", 0.3807, 0, 0.6123], ["Pd", "4i", 0.0965, 0, 0.6585], ["Pd", "4i", 0.2698, 0, 0.9134], ["Al", "4i", 0.3201, 0, 0.2011]]}}, "notes_on_the_results": {"notes": ["No lower state came from starting with parallel spins."]}, "run_times": {"relaxation_and_ground_state": ["The learned potential PET-MAD, first guess at the structure, which DFT may not use (9 atoms): 9 s on 4 vCPUs (AMD EPYC).", "r²SCAN single point, 2 runs (9 atoms): 14 s (162 k-points, light settings) and 17 s (48 k-points, spin-polarised) on 4 vCPUs (AMD EPYC).", "r²SCAN single point, 3 runs (9 atoms): from 9 s (162 k-points, spin-polarised, light settings) to 12 s (432 k-points) on 16 vCPUs (AMD EPYC), summing to 32 s.", "r²SCAN relaxation, 2 runs (9 atoms): 15 s (200 k-points, 6 steps) and 18 s (432 k-points, 3 steps) on 16 vCPUs (AMD EPYC).", "r²SCAN single point with band energies (9 atoms, 200 k-points, bands at 264 k-points): 17 s on 16 vCPUs (AMD EPYC).", "Together these used 25 vCPU-minutes."]}}